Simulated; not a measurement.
{"formula": "Sr4OCl6", "space_group": "P6_3mc", "property": "large polarons", "method": {"name": "r²SCAN+rVV10, by Fröhlich's model and Feynman's solution of it, from the band masses, the Born charges and the vibrations at Γ, with the response to a field in r²SCAN", "program": "dft", "known_error": "In our tests on six simple semiconductors and halides, the electrons' coupling lay within 20% of the value that follows from measurements in five (listed by Devreese, arXiv:cond-mat/0004497) and was half of it in CuCl (whose measured phonon we took from memory), and holes, edges of d or f bands and compounds of Pb, Bi or Po weren't tested."}, "notes": ["Masses are in electron masses, at the polar phonons' energy from each band edge, and α is the Fröhlich coupling. The model leaves out short-range forces, which can trap a carrier whatever its α.", "The remaining notes are on the crystal's structure and ground state.", "The gap of a halide in r²SCAN+rVV10 is typically 25 to 35% too narrow, by our tests."], "values": {"electron_frohlich_coupling": 2.73, "electron_polaron_binding_meV": 91, "electron_polaron_mass_m_e": 0.69, "hole_frohlich_coupling": null, "hole_polaron_binding_meV": null, "hole_polaron_mass_m_e": null, "mean_longitudinal_polar_phonon_meV": 32}, "structure": {"cell": {"a": 9.436, "c": 7.162}, "sites": [["Sr", "2b", "1/3", "2/3", 0], ["Sr", "6c", 0.1964, 0.8036, 0.4313], ["O", "2b", "1/3", "2/3", 0.3271], ["Cl", "6c", 0.1401, 0.8599, 0.0387], ["Cl", "6c", 0.4672, 0.5328, 0.7196]], "relaxed_in": "r²SCAN+rVV10", "starting_structure": "a measured one from the Crystallography Open Database"}, "ground_state": {"method": "r²SCAN+rVV10", "program": "dft", "energy_above_hull_meV_per_atom": 0, "magnetic_order": "none"}, "notes_on_the_results": {"notes": ["ε∞ is 2.95 and ε₀ is 7.62, and 1/ε∞ − 1/ε₀, as a mean over directions, is 0.207. The longitudinal polar modes that screen most lie between 25 and 53 meV.", "Electrons, at Γ: the conductivity mass is 0.39, and α uses ⟨√m⟩² = 0.40. Summed over the polar modes, α is 2.73, and with a mean phonon of 32 meV the length √(ħ/2mω) is 17.3 Å. The polaron is bound by 90.8 meV, and its mass is 0.69.", "Holes, at H: the conductivity mass is 4.1, and α uses ⟨√m⟩² = 4.1, over 2 bands. Summed over the polar modes, α is 8.85, and with a mean phonon of 32 meV the length √(ħ/2mω) is 5.4 Å. The polaron is bound by 359 meV, and its mass is 260. The bands' mixing, which is left out, would make the polaron heavier. The polaron's binding and mass are unsure, since so strongly coupled a carrier may well trap itself and hop, which a large polaron's model doesn't describe. None of these numbers for the holes counts as a value, since in r²SCAN+rVV10 another valley at M, or a flat stretch of the band, lies within 0.05 eV of their edge, and the model leaves that out."]}, "run_times": {"this_property": ["r²SCAN+rVV10 finite-difference Γ-point phonons with their ground state (22 atoms, 36 k-points): 2.8 min on 16 vCPUs (AMD EPYC).", "r²SCAN DFPT permittivity and Born charges with their ground state (22 atoms, 36 k-points, further k-points of its own for the field's response): 23 s on 16 vCPUs (AMD EPYC).", "r²SCAN+rVV10 single point with band energies, 5 runs (22 atoms, 36 k-points): from 12 s (bands at 15 k-points) to 27 s (bands at 57 k-points) on 16 vCPUs (AMD EPYC), summing to 91 s.", "r²SCAN+rVV10 single point with band energies (22 atoms, 36 k-points, bands at 1 k-point): 24 s on 4 vCPUs (AMD EPYC).", "Together these used 77 vCPU-minutes."]}}